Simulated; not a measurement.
{"formula": "V2FeCoP2", "space_group": "Pmc2_1", "property": "plasma frequency and Fermi velocity", "method": {"name": "r²SCAN", "program": "The DFT code and BoltzTraP2 26.3.1", "known_error": "In our tests on 28 metals, its plasma frequencies missed the measured ones by 13% in the median and were mostly too high, most of all in the magnets Fe and FeSn, at 1.7 and 2.6 times the measured."}, "notes": ["BoltzTraP2 interpolated the bands from 347 irreducible k-points. The sums over the Fermi surface are at 300 K, without spin–orbit coupling. The plasma frequency is Drude's, unscreened. All electrons are taken to have one mean free path λ, which isn't calculated. Correlations that make electrons heavier are left out.", "These are the figures of the magnetic order that is given, and can change much with that order.", "The remaining notes are on the crystal's structure and ground state.", "r²SCAN puts the magnetic metals Cr, Fe and Co too low in energy beside many of their compounds, so one that has been made can seem unstable, most of all where that element is among its competing phases.", "r²SCAN can give a metal moments that are too large, or that the real one lacks, and can choose the wrong order."], "caution": "Some of these results are doubtful; see the notes after them.", "structure": {"cell": {"a": 3.492, "b": 6.631, "c": 5.846}, "sites": [["V", "2a", 0, 0.078, 0], ["V", "2b", 0.5, 0.4258, 0.0522], ["Fe", "2a", 0, 0.31, 0.3884], ["Co", "2b", 0.5, 0.1869, 0.6715], ["P", "2a", 0, 0.374, 0.7594], ["P", "2b", 0.5, 0.1276, 0.2961]], "relaxed_in": "r²SCAN", "starting_structure": "a guess, made by putting other elements into another crystal's structure, and relaxing or resizing it with learned potentials"}, "values": {"plasma_frequency_eV": 0.76, "rms_fermi_velocity_1e5_m_per_s": 1.05, "resistivity_times_mean_free_path_1e-16_ohm_m2": 95.6, "lowest_plasma_frequency_eV": 0.56, "highest_plasma_frequency_eV": 0.95, "resistivity_times_mean_free_path_along_best_axis_1e-16_ohm_m2": 63.5, "resistivity_times_mean_free_path_along_worst_axis_1e-16_ohm_m2": 148}, "ground_state": {"method": "r²SCAN", "program": "dft", "energy_above_hull_meV_per_atom": 2, "magnetic_order": "antiferromagnetic"}, "notes_on_the_results": {"notes": ["The plasma frequency is 0.95 eV along a, 0.70 along c and 0.56 along b, with a root mean square of 0.76. On their own k-mesh, these sums have 0.23 states per eV and atom at the Fermi level.", "The resistivity times λ is 63.5 × 10⁻¹⁶ Ω m² along a, 112 along c and 148 along b, with a harmonic mean of 95.6.", "In this method it has few carriers, whose number rests on a slight overlap of the bands, so these figures are only rough."]}, "run_times": {"this_property": ["r²SCAN single point with band energies, 5 runs (24 atoms, 336 k-points, spin-polarised): from 93 s (bands at 58 k-points) to 4.2 min (bands at 320 k-points) on 16 vCPUs (AMD EPYC), summing to 15 min.", "BoltzTraP2, band interpolation and Boltzmann transport, 3 runs (24 atoms, 20 bands): from 6 s (347 irreducible k-points) to 8 s (58 irreducible k-points) on 4 vCPUs (Intel Xeon), summing to 21 s.", "Together these used 4.1 vCPU-hours."]}}